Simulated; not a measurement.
{"formula": "CuZn3InS5", "space_group": "P1", "property": "point defect", "of": {"defect": "interstitial H"}, "method": {"name": "HSE06 supercell at one k-point, with the atoms held where r²SCAN left them after a search in PBEsol, and corrected for its size", "program": "VASP 6.6.1, with our DFT code for the band gap and the permittivities, and pydefect 0.10.1 for the correction", "known_error": "Hydrogen's levels were 0.09 eV from measured ones on average in eight semiconductors."}, "notes": ["Charges from +1 to −1 were calculated, in a supercell of 80 atoms whose images lie 12.0 Å apart. There, at one mean-value k-point, away from Γ, VASP relaxed twelve defect structures with PBEsol, and then, with r²SCAN, the best at each charge that the defect held. A relaxation stops, often at its first step in the second functional, once it is predicted to gain under 4 meV more in the first or 8 meV in the second, and that gain is counted. One that runs out of steps may have up to 50 meV left. The size correction (after Kumagai and Oba) uses a static permittivity of 8.9 to 9.6 by axis.", "Only its likeliest places were calculated, so a lower one may have been missed. Only the nearest neighbours are listed, so longer bonds may be left out.", "The remaining notes are on the crystal's structure and ground state.", "r²SCAN puts Cu's and Ag's filled d levels too high, so such a compound's gap is typically 0.6 to 1.1 eV too narrow, and can close."], "values": {"host_band_gap_eV": 2.18, "stable_charges": [1, -1], "transition_levels": [{"charges": "+1/-1", "above_valence_band_eV": 1.62, "below_conduction_band_eV": 0.55}]}, "structure": {"cell": {"a": 6.321, "b": 6.658, "c": 10.172, "alpha": 109.11, "beta": 90.02, "gamma": 89.97}, "sites": [["Cu", "1a", 0, 0, 0], ["Cu", "1a", 0.4993, 0.8712, 0.3973], ["Zn", "1a", 0.0033, 0.2028, 0.4015], ["Zn", "1a", 0.4972, 0.265, 0.2067], ["Zn", "1a", 0.496, 0.4629, 0.5892], ["Zn", "1a", 0.4987, 0.6697, 0.0017], ["Zn", "1a", 0.9903, 0.4022, 0.7944], ["Zn", "1a", 0.9972, 0.7995, 0.598], ["In", "1a", 0.499, 0.0616, 0.7994], ["In", "1a", 0.9978, 0.5984, 0.1997], ["S", "1a", 0.3627, 0.9988, 0.0099], ["S", "1a", 0.3657, 0.4143, 0.7971], ["S", "1a", 0.3674, 0.7907, 0.5868], ["S", "1a", 0.3694, 0.1957, 0.3999], ["S", "1a", 0.3907, 0.6001, 0.2006], ["S", "1a", 0.8624, 0.88, 0.4077], ["S", "1a", 0.8675, 0.2478, 0.1984], ["S", "1a", 0.8677, 0.6714, 0.9895], ["S", "1a", 0.8672, 0.4698, 0.5974], ["S", "1a", 0.8913, 0.0678, 0.8014]], "relaxed_in": "r²SCAN", "starting_structure": "a calculated one from the Materials Project"}, "ground_state": {"method": "r²SCAN", "program": "our DFT code", "energy_above_hull_meV_per_atom": 11, "magnetic_order": "none"}, "notes_on_the_results": {"notes": ["VASP then ran HSE06 on three of the defect's structures and on the perfect cell, with the atoms held. Those are the states that were stable in r²SCAN or might become so, and the hybrid hasn't tested any other charge. The valence-band top is the perfect cell's highest level, moved by r²SCAN's step from its k-point to the true top, and the gap of 2.2 eV is HSE06's by our DFT code.", "As the Fermi level rises through the gap, the defect's charge goes from +1 to −1. (+1/−1) lies 1.62 eV above the valence-band top and 0.55 eV below the conduction-band bottom. It takes more than one electron at once (negative U), and there the charge 0 lies 0.52 eV higher by a hydrogen-like estimate.", "Counting from the valence-band top, the study from r²SCAN's energies, in the same gap, has (+1/−1) at 1.56 eV.", "At a charge of +1, it has 1 S at 1.38 Å. At a charge of −1, it has 1 In at 1.87 Å and 1 Zn at 1.88 Å."]}, "run_times": {"this_property": ["Our DFT code, r²SCAN single point (20 atoms, 24 k-points): 15 s on 4 vCPUs (AMD EPYC 9R45).", "Our DFT code, HSE06 single point (20 atoms, 36 k-points): 3.3 min on 32 vCPUs (AMD EPYC).", "Our DFT code, r²SCAN single point with band energies (20 atoms, 75 k-points, bands at 4 k-points): 21 s on 16 vCPUs (AMD EPYC).", "Our DFT code, r²SCAN DFPT Γ-point phonons, permittivity and Born charges with their ground state (20 atoms, 60 k-points, further k-points of its own for the field's response): 7.4 min on 16 vCPUs (AMD EPYC).", "pydefect, finite-size charge corrections, 22 runs: 1 to 4 s each on 4 vCPUs, summing to 54 s.", "Its runs, timed or not, include those on the perfect crystal, and the semilocal search for the defect's structures."]}}